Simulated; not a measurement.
{"formula": "Cs3La(N3)6", "space_group": "P-1", "property": "spin–orbit splittings at the band edges", "method": {"name": "r²SCAN with spin–orbit coupling", "program": "dft", "known_error": "In our tests on 11 semiconductors with no atom heavier than tellurium, r²SCAN's split-off energies were typically 5% under the measured ones (in Carrier and Wei, arXiv:cond-mat/0403409), while its gaps are usually too narrow, and its spin splittings have had only one test against measurement (Sakano et al., arXiv:1205.3005)."}, "notes": ["The bands, and so the gap, were made self-consistent with spin–orbit coupling, with no atom moved.", "The crystal has an inversion, which with time reversal keeps every level twofold, so no band's spins are split.", "Coordinates of k are in the reciprocal axes of the conventional cell.", "The remaining notes are on the crystal's structure and ground state.", "r²SCAN makes azides too stable beside N₂. So an azide can seem stable though the real one would release energy by giving off N₂.", "The gap in r²SCAN is typically 20 to 30% too narrow, by our tests."], "structure": {"cell": {"a": 9.359, "b": 9.446, "c": 10.17, "alpha": 99.76, "beta": 110, "gamma": 102.03}, "sites": [["Cs", "2i", 0.186, 0.4104, 0.1666], ["Cs", "2i", 0.2315, 0.9661, 0.3871], ["Cs", "2i", 0.2756, 0.5987, 0.6345], ["La", "2i", 0.318, 0.1094, 0.8789], ["N", "1a", 0, 0, 0], ["N", "1e", 0.5, 0.5, 0], ["N", "2i", 0.0029, 0.8202, 0.6167], ["N", "2i", 0.0154, 0.6055, 0.323], ["N", "2i", 0.0563, 0.3335, 0.7552], ["N", "2i", 0.0523, 0.9744, 0.9119], ["N", "2i", 0.1069, 0.2795, 0.4068], ["N", "2i", 0.1133, 0.9228, 0.6396], ["N", "2i", 0.1237, 0.269, 0.8338], ["N", "2i", 0.1991, 0.7056, 0.0365], ["N", "2i", 0.28, 0.7821, 0.9968], ["N", "2i", 0.3646, 0.8606, 0.9566], ["N", "2i", 0.3597, 0.1474, 0.1629], ["N", "2i", 0.3882, 0.2685, 0.7141], ["N", "2i", 0.4475, 0.0838, 0.2206], ["N", "2i", 0.4651, 0.9796, 0.7208], ["N", "2i", 0.4584, 0.7121, 0.4265], ["N", "2i", 0.4661, 0.2779, 0.6444], ["N", "2i", 0.4764, 0.3914, 0.0397]], "relaxed_in": "r²SCAN", "starting_structure": "a measured one from the Crystallography Open Database"}, "values": {"r²SCAN_gap_without_the_coupling_eV": 4.07, "r²SCAN_gap_with_the_coupling_eV": 4.04, "valence_top_at": "near k = (0.08, −0.17, 0.08)", "conduction_bottom_at": "zone-boundary point k = (0.5, −0.5, 0)", "valence_spin_splitting_meV": 0, "valence_spin_splitting_coefficient_α_eV_Å": 0, "conduction_spin_splitting_meV": 0, "conduction_spin_splitting_coefficient_α_eV_Å": 0}, "ground_state": {"method": "r²SCAN", "program": "dft", "energy_above_hull_meV_per_atom": 90, "magnetic_order": "none"}, "notes_on_the_results": {"notes": ["Without the coupling, neither edge is a threefold level that lies clear of the other bands, so no split-off energy is given."]}, "run_times": {"this_property": ["r²SCAN+SOC single point with band energies (44 atoms, 18 k-points, with a search for the band edges over many further k-points): 64 s on 16 vCPUs (AMD EPYC)."]}}